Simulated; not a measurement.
{"formula": "Mn3CoP4", "space_group": "Pm", "property": "Bader charges", "method": {"name": "r²SCAN, with Bader's analysis of the density", "program": "our DFT code", "known_error": "In our tests on over 100 crystals, our DFT code's and VASP's mean charges of an element differed by 0.01 e in the median, and by about 0.3 e at most, in perchlorates, where our DFT code's match a calculation with all the electrons."}, "notes": ["Sites are numbered by element in the order of the structure's list, and are given only where an element's atoms differ by 0.05 e or more.", "A Bader charge is not an oxidation state: in a salt it's usually smaller, and in an alloy it also counts how the atoms share the space.", "Our own script averages the atoms' charges, and gives any maximum of the density on a bond between two like atoms of a non-metal or metalloid to those atoms.", "Electrons between the atoms, as in an electride, count as an atom's unless the density has a maximum there.", "The remaining notes are on the crystal's structure and ground state.", "r²SCAN puts the magnetic metals Cr, Fe and Co too low in energy beside many of their compounds, so one that has been made can seem unstable, most of all where that element is among its competing phases.", "r²SCAN can give a metal moments that are too large, or that the real one lacks, and can choose the wrong order."], "caution": "The crystal's structure or ground state is in some doubt; see the notes after the results.", "values": {"mean_charges_e": {"Mn": 0.71, "Co": 0.22, "P": -0.59}, "charges_of_unlike_sites_e": {"P1": -0.54, "P2": -0.55, "P3": -0.63, "P4": -0.63}, "mean_basin_volumes_Å3": {"Mn": 9.4, "Co": 9.8, "P": 14.7}}, "structure": {"cell": {"a": 5.173, "b": 3.235, "c": 5.778, "beta": 90.59}, "sites": [["Mn", "1a", 0, 0, 0], ["Mn", "1a", 0.4899, 0, 0.9027], ["Mn", "1b", 0.0003, 0.5, 0.3937], ["Co", "1b", 0.501, 0.5, 0.5022], ["P", "1a", 0.3122, 0, 0.2837], ["P", "1a", 0.7993, 0, 0.6231], ["P", "1b", 0.1883, 0.5, 0.7672], ["P", "1b", 0.6842, 0.5, 0.1345]], "relaxed_in": "r²SCAN", "starting_structure": "a calculated one from the Materials Project"}, "ground_state": {"method": "r²SCAN", "program": "our DFT code", "energy_above_hull_meV_per_atom": 25, "magnetic_order": "antiferromagnetic"}, "notes_on_the_results": {"notes": ["The remaining notes are on the crystal's structure and ground state.", "Against the structure on which the magnetic orders were first compared, the lowest one's relaxation strains the crystal by up to 1.3% and shifts atoms by up to 0.05 Å."]}, "run_times": {"this_property": ["Our DFT code, r²SCAN single point with Bader charges (16 atoms, 450 k-points, spin-polarised): 67 s on 16 vCPUs (AMD EPYC)."]}}